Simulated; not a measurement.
{"formula": "Sr2CuGaO3S", "space_group": "P4/nmm", "property": "electric field gradients and quadrupole couplings", "method": {"name": "r²SCAN", "program": "dft", "known_error": "In our tests on 74 crystals, 83 quadrupole couplings of various elements lay typically 10% from the measured ones, and within 25% four times in five, though small ones can be far off."}, "notes": ["The gradients are for atoms at rest. Vzz is the tensor's principal value of largest size. A coupling is the size of eQVzz/h, for the isotope's tabulated quadrupole moment Q (Stone, IAEA, INDC(NDS)-0833, 2021). A site's number counts its element's sites in the structure's order.", "The remaining notes are on the crystal's structure and ground state.", "r²SCAN puts Cu's and Ag's filled d levels too high, so such a compound's gap is typically 0.8 to 1.5 eV too narrow, and can close."], "structure": {"origin_choice": 2, "cell": {"a": 3.858, "c": 15.746}, "sites": [["Sr", "2c", 0.25, 0.25, 0.1843], ["Sr", "2c", 0.25, 0.25, 0.4134], ["Cu", "2a", 0.75, 0.25, 0], ["Ga", "2c", 0.25, 0.25, 0.6884], ["O", "2c", 0.25, 0.25, 0.5693], ["O", "4f", 0.75, 0.25, 0.2884], ["S", "2c", 0.25, 0.25, 0.9099]], "relaxed_in": "r²SCAN", "starting_structure": "a calculated one from the Materials Project"}, "values": {"sites": {"Sr1": {"Vzz_1e21_V_per_m2": -1.98, "asymmetry": 0.0, "isotope": "87Sr", "quadrupole_coupling_size_MHz": 14.6, "highest_NQR_line_MHz": 2.43}, "Sr2": {"Vzz_1e21_V_per_m2": -4.37, "asymmetry": 0.0, "isotope": "87Sr", "quadrupole_coupling_size_MHz": 32.2, "highest_NQR_line_MHz": 5.37}, "Cu": {"Vzz_1e21_V_per_m2": -0.027, "asymmetry": 0.0, "Vzz_axis": "along c", "isotope": "63Cu", "quadrupole_coupling_size_MHz": 0.145, "highest_NQR_line_MHz": 0.072}, "Ga": {"Vzz_1e21_V_per_m2": 1.76, "asymmetry": 0.0, "isotope": "69Ga", "quadrupole_coupling_size_MHz": 7.3, "highest_NQR_line_MHz": 3.65}, "O1": {"Vzz_1e21_V_per_m2": 4.05, "asymmetry": 0.0, "isotope": "17O", "quadrupole_coupling_size_MHz": 2.51, "highest_NQR_line_MHz": 0.752}, "O2": {"Vzz_1e21_V_per_m2": 8.8, "asymmetry": 0.52, "isotope": "17O", "quadrupole_coupling_size_MHz": 5.45, "highest_NQR_line_MHz": 1.56}, "S": {"Vzz_1e21_V_per_m2": 1.86, "asymmetry": 0.0, "isotope": "33S", "quadrupole_coupling_size_MHz": 3.11, "highest_NQR_line_MHz": 1.56}}}, "ground_state": {"method": "r²SCAN", "program": "dft", "energy_above_hull_meV_per_atom": 15, "magnetic_order": "none"}, "notes_on_the_results": {"notes": ["By Löwdin's projections, Cu's d orbitals hold 9.82 electrons, and dxy + dx²−y² − (dxz + dyz)/2 − dz² is +0.01, with z along the axis of Vzz. These counts move charge from anions to cations, so they compare only between sites with like neighbours, and to about 0.03 electron. A positive imbalance makes Vzz more positive, but uneven p orbitals, which aren't counted, often outweigh it."]}, "run_times": {"this_property": ["r²SCAN single point with electric field gradients (16 atoms, 196 k-points): 11 s on 4 vCPUs (AMD EPYC).", "r²SCAN single point (16 atoms, 196 k-points): 15 s on 4 vCPUs (AMD EPYC).", "Together these used 1.7 vCPU-minutes."]}}